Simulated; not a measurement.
{"compound": "Sn(C8H15N2)2", "formula": "C16H30N4Sn", "g_per_mol": 397.2, "ligands_with_charges_guessed_from_their_bond_lengths": {"C8H15N2": "CC(C)(C)N=C1CCC[N-]1, bound by 2 N"}, "crystal": "The start is a measured structure (at 100 K, Park et al., 2023, doi:10.1039/d3dt02138f; COD 7714164). As it's used here, it's in P2_1/c and is made of molecules, with 4 C16H30N4Sn in a primitive cell.", "method": "Plane-wave PAW DFT in VASP 6.6.1, at 520 eV, without spin–orbit coupling. rev-vdW-DF2 relaxed the crystal, with its cell and in its starting symmetry unless a mode at Γ proved clearly unstable, and the free molecule. r²SCAN-D4, r²SCAN+rVV10 and, in all but the dearest crystals, PBE0-D4 are single points on those structures. The compound is taken to stay this crystal and to evaporate whole: melting, other crystal forms, the loss of a ligand and decomposition weren't calculated, so a value doesn't show that it can be sublimed. Each molecule is in a cube that keeps it over 9 Å from its images, with a dipole correction. The crystal's k-mesh is 2×2×1 for its energies, in a primitive cell of 8.7×11.3×18.8 Å, and repeats over at least 10.5 Å for its relaxation. PBE0's exact exchange is cut off at 7 Å in both phases. No larger or smaller molecule was tried in the vapour. Its vibrations weren't calculated, so it has no vapour pressure, and the crystal's stability is untested.", "known_errors": ["In a check against measurements, rev-vdW-DF2 met our marks for enthalpies and temperatures, but missed our mark for changes between like compounds. They're mostly halides, carbonyls, cyclopentadienyls and β-diketonates, with no amide or alkoxide. Some vibrations, single points and gases' shapes were redone after its first scores.", "On 69 measured crystals the enthalpy's mean error was 13% in rev-vdW-DF2, 13% in r²SCAN-D4, 19% in r²SCAN+rVV10 and 11% in PBE0-D4, with biases of +8%, +3%, +17% and +3%. Part of that is the measurements', as two of one compound differ by 13% on average, in the 39 that have several. In rev-vdW-DF2 the change between 92 like pairs was off by 14 kJ/mol (81% of its mean size), with the right sign in 40 of the 53 changes of 10 kJ/mol or more.", "On 29, the kelvins at which a measured pressure is reached were off by 8%, 12%, 8% and 12%, in that order of methods, and the pressures by a mean 1.0, 1.6, 1.0 and 1.7 powers of ten. For the 16 metal-organics, hypothetical packings included, log10 of the calculated pressure over the measured one averaged +1.2, +1.9, +0.1 and +2.4, and 9 M(acac)3's entropies of sublimation were 12 to 20% too high, which r²SCAN+rVV10's high enthalpies offset.", "Hypothetical packings were off by 24% in 25 enthalpies and 15% in 6 temperatures, in rev-vdW-DF2. The worst temperature, ZrBr4's, was off by -44%.", "A second DFT program, our DFT code, repeated 44 early crystals' static energies on the same structures. It differed by a mean 1.5% in r²SCAN+rVV10, but was always lower in rev-vdW-DF2: by 4 to 7% for compounds with carbon, and by up to 18% for halides.", "In small crystals, 680 eV (six tested) or finer grids (five) moved the static energies by 0.6% at most. Another 3 Å on the least vacuum and the mesh's least repeat (eleven) moved them by up to 0.3%, or 2% in SbI3. A larger cell for the vibrations moved six crystals' entropies by up to 1.6%, and their lowest optical modes by up to 7%, but in 39 whose first cell had forces of over 0.04 eV/Å it moved the entropy by up to 6%, and in 17 of those a low mode by 10 to 58%. ", "For a random 30 early molecules of over 35 atoms, a longer search of the gas's shapes, from another seed, gained at most 0.6 kJ/mol (0.3% of the static energy). "], "spin": {"net_unpaired_electrons": "0", "about": "No other spin of the crystal's own molecule was calculated."}, "sublimation": [{"change": "Sn(C8H15N2)2, crystal → Sn(C8H15N2)2, gas", "static_energy_kJ_per_mol": {"rev-vdW-DF2": 128.4, "r²SCAN-D4": 112.6, "r²SCAN+rVV10": 132.1, "PBE0-D4": 109.9, "range": "22.2 kJ/mol, 18% of their mean size"}, "enthalpy_at_298_K_kJ_per_mol_guessed_as_2RT_less": {"rev-vdW-DF2": 123.4, "r²SCAN-D4": 107.7, "r²SCAN+rVV10": 127.2, "PBE0-D4": 104.9, "range": "22.3 kJ/mol, 19% of their mean size"}}], "parts_of_the_first_static_energy_kJ_per_mol": {"parting_the_rigid_molecules_in_rev-vdW-DF2": 137.1, "their_relaxing_in_the_gas_in_rev-vdW-DF2": -8.8, "the_D4_term_of_r²SCAN-D4": 80.0, "the_D4_term_of_PBE0-D4": 130.8}, "in_rev-vdW-DF2": {"mean_bonds_Å": {"measured": {"Sn–N": 2.283}, "relaxed_crystal": {"Sn–N": 2.317}, "gas": {"Sn–N": 2.318}}, "crystal": {"density_g_per_cm3": 1.481, "short_contacts_between_molecules_Å": {"C···H": 2.64, "H···H": 2.13, "N···H": 2.8, "Sn···C": 3.91}, "space_group": "P2_1/c", "hall_symbol": "-P 2ybc", "cell_Å_and_degrees": [11.27, 18.808, 8.684, 90.0, 104.661, 90.0], "fractional_sites": "Sn 0.1130 0.7024 0.9495; N 0.2045 0.6289 0.8142; N 0.0377 0.6188 0.0749; N 0.3126 0.6508 0.0655; N 0.9181 0.6461 0.8346; C 0.3108 0.6226 0.9264; C 0.9282 0.6113 0.9690; C 0.4168 0.5703 0.2799; C 0.3807 0.6988 0.3280; C 0.5386 0.6657 0.1847; C 0.8314 0.5967 0.5698; C 0.8180 0.7265 0.6279; C 0.6886 0.6394 0.7304; C 0.4081 0.5874 0.8589; C 0.8426 0.5655 0.0378; C 0.2170 0.6054 0.6592; C 0.0364 0.5902 0.2300; C 0.3318 0.5572 0.6999; C 0.9291 0.5369 0.1925; C 0.4122 0.6458 0.2102; C 0.8143 0.6510 0.6951; H 0.3282 0.5571 0.3050; H 0.4351 0.5306 0.1955; H 0.4898 0.5655 0.3916; H 0.3799 0.7536 0.2821; H 0.2890 0.6875 0.3452; H 0.4477 0.6961 0.4449; H 0.5736 0.6252 0.1158; H 0.5334 0.7169 0.1218; H 0.6064 0.6711 0.3006; H 0.9211 0.6047 0.5434; H 0.8281 0.5419 0.6139; H 0.7589 0.6024 0.4581; H 0.9066 0.7359 0.5991; H 0.7442 0.7340 0.5182; H 0.8071 0.7667 0.7159; H 0.6150 0.6506 0.6223; H 0.6764 0.5844 0.7662; H 0.6765 0.6757 0.8251; H 0.4734 0.6284 0.8407; H 0.4617 0.5470 0.9386; H 0.7685 0.5990 0.0613; H 0.7994 0.5224 0.9568; H 0.1341 0.5768 0.5932; H 0.2300 0.6510 0.5842; H 0.1249 0.5648 0.2876; H 0.0214 0.6330 0.3114; H 0.3815 0.5569 0.6060; H 0.3049 0.5020 0.7172; H 0.8841 0.5326 0.2907; H 0.9615 0.4835 0.1710"}, "gas": {"Sn(C8H15N2)2": {"search": "The learned potential OrbMol-v2 relaxed 16 shaken starts, with any groups turned, and no other isomer tried. DFT relaxed the shape that it has in the crystal's start, and the potential's lowest. They ended within 0.3 kJ/mol.", "ligand_atoms_at_bonding_distance": "Sn has 4 N", "dipole_D": 1.86, "structure_Å": "Sn 0.979 -0.087 -0.606; N 0.284 -1.087 1.251; N -0.851 1.138 -0.900; N 1.157 0.958 1.563; N -1.007 -0.972 -1.656; C 0.701 -0.145 2.115; C -1.556 0.220 -1.585; C 0.384 2.860 2.933; C 2.138 3.108 1.167; C 2.696 1.902 3.284; C -0.499 -3.254 -2.182; C -1.985 -1.965 -3.724; C -2.807 -2.645 -1.433; C 0.593 -0.647 3.547; C -2.815 0.844 -2.172; C -0.048 -2.328 1.932; C -1.444 2.461 -1.009; C -0.320 -1.875 3.383; C -2.912 2.162 -1.383; C 1.584 2.174 2.253; C -1.589 -2.173 -2.250; H -0.409 3.049 2.194; H -0.038 2.232 3.732; H 0.683 3.822 3.380; H 3.000 2.642 0.664; H 1.366 3.310 0.408; H 2.462 4.067 1.600; H 2.332 1.300 4.129; H 3.530 1.364 2.808; H 3.082 2.850 3.692; H 0.385 -2.942 -2.760; H -0.187 -3.414 -1.138; H -0.865 -4.209 -2.588; H -1.128 -1.577 -4.295; H -2.300 -2.919 -4.176; H -2.820 -1.257 -3.828; H -3.197 -3.598 -1.824; H -2.521 -2.789 -0.380; H -3.623 -1.907 -1.466; H 1.601 -0.937 3.898; H 0.205 0.104 4.250; H -2.649 1.030 -3.249; H -3.705 0.207 -2.083; H -0.922 -2.816 1.471; H 0.792 -3.053 1.895; H -1.354 3.018 -0.062; H -0.950 3.067 -1.797; H -0.126 -2.664 4.125; H -1.373 -1.567 3.477; H -3.386 2.976 -1.950; H -3.495 1.999 -0.463"}}}, "run_times": ["r²SCAN single point on a molecule, to choose its spin, in VASP (51 atoms): 61 s on 16 vCPUs (AMD EPYC).", "rev-vdW-DF2 relaxation of a crystal and its cell in VASP (204 atoms): 647 s on 32 vCPUs (Intel Xeon).", "single points on a crystal, up to r²SCAN+rVV10, in VASP (204 atoms): 766 s on 32 vCPUs (AMD EPYC).", "single points on a crystal, up to PBE0, in VASP (204 atoms): 4,236 s on 32 vCPUs (Intel Xeon).", "rev-vdW-DF2 single point on a molecule in its crystal's shape, in VASP (51 atoms): 134 s on 16 vCPUs (AMD EPYC).", "a search of a molecule's shapes, with the learned potential OrbMol-v2 (51 atoms): 48 s on 8 vCPUs (Intel Xeon).", "rev-vdW-DF2 relaxation of a molecule in VASP, 2 runs (51 atoms): 653 to 701 s each on 16 vCPUs (AMD EPYC).", "single points on a molecule, up to r²SCAN+rVV10, in VASP (51 atoms): 605 s on 16 vCPUs (Intel Xeon).", "single points on a molecule, up to PBE0, in VASP (51 atoms): 703 s on 16 vCPUs (AMD EPYC)."]}